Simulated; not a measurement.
{"formula": "RhAs3", "space_group": "Im-3", "property": "the elastic constants, and the bulk, shear and Young's moduli", "method": {"name": "small strains, starting from the crystal as relaxed in r²SCAN", "program": "our DFT code", "run_in": "r²SCAN", "as_run": ["Our DFT code strained the relaxed crystal, in r²SCAN."], "in_general": "The cell is strained slightly along each independent direction, its atoms are relaxed, and the elastic constants are read from the stresses, in the ground state's own method and magnetic order. The moduli are Hill's means for a dense polycrystal at 0 K. They say how a perfect crystal gives at first, and nothing of when it yields or breaks. Our DFT code, VASP or ABINIT gives the forces and stresses, and our own scripts fit the constants to them. Outside our DFT code they also relax the atoms, and they correct VASP's stress for its cutoff."}, "notes": ["Our DFT code strained the relaxed crystal, in r²SCAN."], "structure": {"cell": {"a": 8.499}, "sites": [["Rh", "8c", 0.25, 0.25, 0.25], ["As", "24g", 0, 0.1457, 0.3485]], "relaxed_in": "r²SCAN", "starting_structure": "a measured one from the Crystallography Open Database"}, "values": {"bulk_modulus_in_GPa": 128, "shear_modulus_in_GPa": 84, "Young's_modulus_in_GPa": 207}, "notes_on_the_results": {"notes": ["Elastic constants in GPa (atoms relaxed under strains of about 2%): C₁₁ = 249, C₁₂ = 67.9, C₄₄ = 79.9.", "A polycrystal, by Hill's mean: bulk modulus 128 GPa, shear modulus 84.0 GPa, Young's modulus 207 GPa, Poisson's ratio 0.23."]}, "run_times": {"this_calculation": ["Our DFT code, r²SCAN relaxation in a fixed cell for the elastic constants, 2 runs (16 atoms, 9×9×9 k-mesh): 3.1 min (5 steps) and 3.4 min (4 steps) on 16 vCPUs (AMD EPYC)."]}}